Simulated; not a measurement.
{"formula": "C6H10BF4N3O2", "space_group": "P2_1", "property": "band gap", "method": {"name": "HSE06, without phonons or spin–orbit coupling, but for the values that name the coupling", "program": "dft", "known_error": "In our tests on crystals of molecules or rare-gas atoms, HSE06's gap was 2 to 4.6 eV narrower than our G₀W₀'s and 3.8 narrower than one measured band gap, though 0.3 above one edge of absorption."}, "notes": ["Coordinates of k are in the reciprocal axes of the conventional cell."], "structure": {"cell": {"a": 4.881, "b": 8.984, "c": 9.878, "beta": 91.15}, "sites": [["C", "2a", 0.0709, 0, 0.4722], ["C", "2a", 0.2, 0.1314, 0.5475], ["C", "2a", 0.2597, 0.0861, 0.6945], ["C", "2a", 0.3704, 0.2101, 0.7779], ["C", "2a", 0.4027, 0.7179, 0.1397], ["C", "2a", 0.4003, 0.439, 0.8597], ["H", "2a", 0.0542, 0.2231, 0.5443], ["H", "2a", 0.0679, 0.045, 0.735], ["H", "2a", 0.0775, 0.3805, 0.7253], ["H", "2a", 0.2421, 0.9005, 0.0257], ["H", "2a", 0.2524, 0.6349, 0.112], ["H", "2a", 0.4158, 0.2094, 0.3819], ["H", "2a", 0.3606, 0.555, 0.8772], ["H", "2a", 0.4044, -0.0067, 0.6996], ["H", "2a", 0.3928, 0.6037, 0.5106], ["H", "2a", 0.479, 0.7815, 0.4714], ["B", "2a", 0.1152, 0.2541, 0.1619], ["O", "2a", 0.1705, 0.4699, 0.4954], ["O", "2a", 0.2086, 0.9297, 0.387], ["N", "2a", 0.2502, 0.3492, 0.781], ["N", "2a", 0.3906, 0.8608, 0.0902], ["N", "2a", 0.4525, 0.1853, 0.4823], ["F", "2a", 0.0389, 0.3898, 0.0996], ["F", "2a", 0.0451, 0.7273, 0.7254], ["F", "2a", 0.082, 0.1392, 0.0674], ["F", "2a", 0.3922, 0.2641, 0.2029]], "relaxed_in": "r²SCAN+rVV10", "starting_structure": "a measured one from the Crystallography Open Database"}, "values": {"band_gap_eV": 5.97, "gap_type": "direct", "valence_top_at": "zone-boundary point k = (0.5, 0, −0.5)", "conduction_bottom_at": "zone-boundary point k = (0.5, 0, −0.5)", "least_direct_gap_eV": 5.97, "band_gap_with_spin_orbit_eV": 5.97}, "ground_state": {"method": "r²SCAN+rVV10", "program": "dft", "energy_above_hull_meV_per_atom": 120, "band_gap_eV": 4.93, "magnetic_order": "none"}, "notes_on_the_results": {"notes": ["Spin–orbit coupling doesn't change the gap in r²SCAN on this structure, and so is taken not to change HSE06's.", "The remaining notes are on the crystal's structure and ground state.", "Its volume ends 7% smaller than in the measured structure from which it began. The calculation leaves out thermal and zero-point expansion."]}, "run_times": {"this_property": ["HSE06 single point with band energies (52 atoms, 16 k-points, bands at 5 k-points): 32 s on 16 vCPUs (AMD EPYC).", "r²SCAN single point, 2 runs (52 atoms): 10 s (24 k-points) and 22 s (90 k-points) on 16 vCPUs.", "r²SCAN single point with band energies, 2 runs (52 atoms, 24 k-points): 15 s (bands at 25 k-points) and 31 s (bands at 82 k-points) on 16 vCPUs (AMD EPYC).", "r²SCAN+SOC single point with band energies (52 atoms, 24 k-points, with a search for the band edges over many further k-points): 99 s on 16 vCPUs (AMD EPYC).", "Together these used 56 vCPU-minutes.", "Of these, the runs added for a study of the band edges with spin–orbit coupling (methods run: r²SCAN, r²SCAN+SOC) used 47 vCPU-minutes.", "A calculation may also rest on runs that weren't added for it."]}}